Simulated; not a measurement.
{"formula": "Ca3In4Ge2", "space_group": "P-62m", "property": "orbital make-up of the electronic states", "method": {"name": "r²SCAN, with Löwdin's projections of the states", "program": "our DFT code", "known_error": "In our tests on 61 crystals, our DFT code and VASP agreed within 0.05 eV on a centre and 1 point on a share nine times in ten, but another choice of orbitals often changes a share by 10 to 60% of itself, and typically moves a centre by 0.1 eV, or by 0.3 for an early metal's d and 0.7 for a metal's p."}, "notes": ["Our DFT code projects the states on free atoms' orbitals, made orthogonal by Löwdin's method, and our own script averages over energy, so counts and shares are approximate.", "A shell's centre is the mean energy of the middle 80% of its filled states, over all its element's atoms, and its marks are the means around their 10% and 90% points. Its count includes its share of the bonds, so a formally empty shell has one too.", "Energies are from the Fermi level, and states are counted down to −17 eV. A shell may have gaps between its marks, so its centre is a mean and needn't be a level. Weight in a distant band can pull a mark far out, and the centre too.", "Densities of states are of both spins, and are converged to about 5%, except beside narrow peaks and in dips. Those at the Fermi level are averaged over about 0.1 eV, so beside a steep edge they take in its tail.", "The rest of the states lies in shells that aren't named, such as most elements' outer s, or in no orbital, as between the atoms. Most metals' empty p shells aren't projected on, so their neighbours' counts and shares take in part of that weight.", "The empty d shell of Ca is projected on for the shares, and not for the counts.", "The d shell of Ca is wide enough to take in part of the neighbours' states, so its weight at the Fermi level can be too high.", "These states are calculated without spin–orbit coupling, which would split In 5p."], "structure": {"cell": {"a": 7.617, "c": 4.527}, "sites": [["Ca", "3f", 0.4173, 0, 0], ["In", "1a", 0, 0, 0], ["In", "3g", 0.7365, 0, 0.5], ["Ge", "2d", "1/3", "2/3", 0.5]], "relaxed_in": "r²SCAN", "starting_structure": "a calculated one from the Alexandria database"}, "values": {"filled_shells": {"In 5s": {"electrons_per_atom": 1.2, "centre_eV": -5.88, "lower_mark_eV": -9.2, "upper_mark_eV": -1.7}, "In 5p": {"electrons_per_atom": 2.3, "centre_eV": -3.39, "lower_mark_eV": -8.2, "upper_mark_eV": -0.9}, "Ge 4s": {"electrons_per_atom": 1.5, "centre_eV": -8.52, "lower_mark_eV": -9.8, "upper_mark_eV": -3.8}, "Ge 4p": {"electrons_per_atom": 3.5, "centre_eV": -2.49, "lower_mark_eV": -5.5, "upper_mark_eV": -1.0}}, "states_at_the_fermi_level_per_eV_per_atom": 0.38, "mean_states_per_eV_per_atom_in_ranges_from_the_fermi_level": {"−1.5 to 0 eV": 0.31, "−0.3 to 0 eV": 0.35, "0 to 0.3 eV": 0.38, "0 to 1.5 eV": 0.53}, "shares_at_the_fermi_level_percent": {"In 5p": 34, "Ca 3d": 26, "Ge 4p": 16, "In 5s": 14, "Ge 4s": 5, "the rest": 5}, "states_at_the_fermi_level_per_eV_per_atom_of_its_element": {"Ca 3d": 0.3, "In 5s": 0.12, "In 5p": 0.29, "Ge 4s": 0.078, "Ge 4p": 0.28}}, "ground_state": {"method": "r²SCAN", "program": "our DFT code", "energy_above_hull_meV_per_atom": 42, "magnetic_order": "none"}, "notes_on_the_results": {"notes": ["Within 1.5 eV of the Fermi level the density of states, per eV and atom and averaged over about 0.1 eV, is highest (0.82) at +1.20 eV. Within 1.5 eV of the Fermi level it is lowest (0.15) at −0.60 eV."]}, "run_times": {"this_property": ["Our DFT code, r²SCAN single point with density of states, 2 runs (9 atoms, 288 k-points, 1,500-point k-mesh for the density of states): 26 to 27 s each on 16 vCPUs (AMD EPYC).", "Of these, the runs added for the analysis of the shells (methods run: r²SCAN) used 7.2 vCPU-minutes.", "Of these, the runs added for the analysis of the Fermi level (methods run: r²SCAN) used 6.9 vCPU-minutes.", "A calculation may also rest on runs that weren't added for it."]}}